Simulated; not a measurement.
{"formula": "C16H15ClN2OS", "space_group": "P-1", "property": "electric field gradients and quadrupole couplings", "method": {"name": "r²SCAN+rVV10", "program": "dft", "known_error": "In our tests on 74 crystals, 83 quadrupole couplings of various elements lay typically 10% from the measured ones, and within 25% four times in five, though small ones can be far off."}, "notes": ["The gradients are for atoms at rest. Vzz is the tensor's principal value of largest size. A coupling is the size of eQVzz/h, for the isotope's tabulated quadrupole moment Q (Stone, IAEA, INDC(NDS)-0833, 2021). A site's number counts its element's sites in the structure's order.", "Our tests had no ²H, and no ¹⁴N in a molecule. Where water or a CH₃, NH₃ or NH₄ group turns, a measured coupling is an average, and can be far smaller.", "The remaining notes are on the crystal's structure and ground state.", "In a crystal of molecules, the gap in r²SCAN+rVV10 was typically 35 to 45% narrower than by G₀W₀ in our tests."], "caution": "Some of these results are doubtful; see the notes after them.", "structure": {"cell": {"a": 7.381, "b": 9.346, "c": 12.51, "alpha": 108.69, "beta": 98.01, "gamma": 107.81}, "sites": [["C", "2i", 0.023, 0.2461, 0.1715], ["C", "2i", 0.0053, 0.6137, 0.8302], ["C", "2i", 0.1152, 0.4887, 0.1275], ["C", "2i", 0.1011, 0.8615, 0.779], ["C", "2i", 0.1412, 0.8948, 0.3998], ["C", "2i", 0.1468, 0.776, 0.4429], ["C", "2i", 0.174, 0.2082, 0.1283], ["C", "2i", 0.2627, 0.4477, 0.0829], ["C", "2i", 0.292, 0.3074, 0.0826], ["C", "2i", 0.2862, 0.9532, 0.3486], ["C", "2i", 0.2961, 0.7145, 0.4358], ["C", "2i", 0.2994, 0.5882, 0.4849], ["C", "2i", 0.4007, 0.2995, 0.6297], ["C", "2i", 0.4341, 0.89, 0.3391], ["C", "2i", 0.4423, 0.7705, 0.3817], ["C", "2i", 0.4498, 0.0406, 0.8181], ["H", "2i", 0.0254, 0.9431, 0.4063], ["H", "2i", 0.0337, 0.7302, 0.4835], ["H", "2i", 0.0951, 0.5996, 0.1298], ["H", "2i", 0.1963, 0.099, 0.1292], ["H", "2i", 0.186, 0.5686, 0.5317], ["H", "2i", 0.2737, 0.471, 0.416], ["H", "2i", 0.2859, 0.0477, 0.3164], ["H", "2i", 0.2731, 0.9856, 0.6621], ["H", "2i", 0.3278, 0.9355, 0.9241], ["H", "2i", 0.2984, 0.2607, 0.5443], ["H", "2i", 0.3154, 0.2643, 0.6877], ["H", "2i", 0.3551, 0.5281, 0.0492], ["H", "2i", 0.4077, 0.2757, 0.0483], ["H", "2i", 0.4422, 0.6243, 0.5457], ["H", "2i", 0.4666, 0.4325, 0.6646], ["O", "2i", 0.0346, 0.8716, 0.6875], ["N", "2i", 0.292, 0.9477, 0.8457], ["N", "2i", 0.4159, 0.0447, 0.7117], ["S", "2i", 0.3329, 0.8597, 0.0802], ["Cl", "2i", 0.1915, 0.5632, 0.7765]], "relaxed_in": "r²SCAN+rVV10", "starting_structure": "a measured one from the Crystallography Open Database"}, "values": {"sites": {"C1": {"Vzz_1e21_V_per_m2": 1.5, "asymmetry": 0.85}, "C2": {"Vzz_1e21_V_per_m2": -3.35, "asymmetry": 0.74}, "C3": {"Vzz_1e21_V_per_m2": 2.86, "asymmetry": 0.31}, "C4": {"Vzz_1e21_V_per_m2": 3.49, "asymmetry": 0.63}, "C5": {"Vzz_1e21_V_per_m2": 2.78, "asymmetry": 0.12}, "C6": {"Vzz_1e21_V_per_m2": 2.79, "asymmetry": 0.17}, "C7": {"Vzz_1e21_V_per_m2": 3.01, "asymmetry": 0.27}, "C8": {"Vzz_1e21_V_per_m2": 3.19, "asymmetry": 0.09}, "C9": {"Vzz_1e21_V_per_m2": 3.05, "asymmetry": 0.03}, "C10": {"Vzz_1e21_V_per_m2": 2.69, "asymmetry": 0.27}, "C11": {"Vzz_1e21_V_per_m2": 2.59, "asymmetry": 0.38}, "C12": {"Vzz_1e21_V_per_m2": 0.55, "asymmetry": 0.81}, "C13": {"Vzz_1e21_V_per_m2": 0.67, "asymmetry": 0.59}, "C14": {"Vzz_1e21_V_per_m2": -2.83, "asymmetry": 0.64}, "C15": {"Vzz_1e21_V_per_m2": 2.45, "asymmetry": 0.32}, "C16": {"Vzz_1e21_V_per_m2": 2.38, "asymmetry": 0.91}, "H1": {"Vzz_1e21_V_per_m2": 2.92, "asymmetry": 0.05, "isotope": "2H", "quadrupole_coupling_size_MHz": 0.202, "highest_NQR_line_MHz": 0.154}, "H2": {"Vzz_1e21_V_per_m2": 2.86, "asymmetry": 0.08, "isotope": "2H", "quadrupole_coupling_size_MHz": 0.198, "highest_NQR_line_MHz": 0.152}, "H3": {"Vzz_1e21_V_per_m2": 2.81, "asymmetry": 0.06, "isotope": "2H", "quadrupole_coupling_size_MHz": 0.194, "highest_NQR_line_MHz": 0.149}, "H4": {"Vzz_1e21_V_per_m2": 2.75, "asymmetry": 0.07, "isotope": "2H", "quadrupole_coupling_size_MHz": 0.19, "highest_NQR_line_MHz": 0.146}, "H5": {"Vzz_1e21_V_per_m2": 2.81, "asymmetry": 0.04, "isotope": "2H", "quadrupole_coupling_size_MHz": 0.194, "highest_NQR_line_MHz": 0.147}, "H6": {"Vzz_1e21_V_per_m2": 2.75, "asymmetry": 0.02, "isotope": "2H", "quadrupole_coupling_size_MHz": 0.19, "highest_NQR_line_MHz": 0.143}, "H7": {"Vzz_1e21_V_per_m2": 2.9, "asymmetry": 0.06, "isotope": "2H", "quadrupole_coupling_size_MHz": 0.201, "highest_NQR_line_MHz": 0.153}, "H8": {"Vzz_1e21_V_per_m2": 3.11, "asymmetry": 0.18, "isotope": "2H", "quadrupole_coupling_size_MHz": 0.215, "highest_NQR_line_MHz": 0.171}, "H9": {"Vzz_1e21_V_per_m2": 2.79, "asymmetry": 0.22, "isotope": "2H", "quadrupole_coupling_size_MHz": 0.193, "highest_NQR_line_MHz": 0.155}, "H10": {"Vzz_1e21_V_per_m2": 2.74, "asymmetry": 0.02, "isotope": "2H", "quadrupole_coupling_size_MHz": 0.19, "highest_NQR_line_MHz": 0.143}, "H11": {"Vzz_1e21_V_per_m2": 2.82, "asymmetry": 0.03, "isotope": "2H", "quadrupole_coupling_size_MHz": 0.195, "highest_NQR_line_MHz": 0.148}, "H12": {"Vzz_1e21_V_per_m2": 2.86, "asymmetry": 0.05, "isotope": "2H", "quadrupole_coupling_size_MHz": 0.198, "highest_NQR_line_MHz": 0.151}, "H13": {"Vzz_1e21_V_per_m2": 2.8, "asymmetry": 0.06, "isotope": "2H", "quadrupole_coupling_size_MHz": 0.194, "highest_NQR_line_MHz": 0.148}, "H14": {"Vzz_1e21_V_per_m2": 2.78, "asymmetry": 0.03, "isotope": "2H", "quadrupole_coupling_size_MHz": 0.192, "highest_NQR_line_MHz": 0.146}, "H15": {"Vzz_1e21_V_per_m2": 2.78, "asymmetry": 0.04, "isotope": "2H", "quadrupole_coupling_size_MHz": 0.192, "highest_NQR_line_MHz": 0.146}, "O": {"Vzz_1e21_V_per_m2": -15.4, "asymmetry": 0.07, "isotope": "17O", "quadrupole_coupling_size_MHz": 9.52, "highest_NQR_line_MHz": 2.85}, "N1": {"Vzz_1e21_V_per_m2": -6.29, "asymmetry": 0.57, "isotope": "14N", "quadrupole_coupling_size_MHz": 3.11, "highest_NQR_line_MHz": 2.78}, "N2": {"Vzz_1e21_V_per_m2": -6.89, "asymmetry": 0.43, "isotope": "14N", "quadrupole_coupling_size_MHz": 3.4, "highest_NQR_line_MHz": 2.92}, "S": {"Vzz_1e21_V_per_m2": 20.4, "asymmetry": 0.76, "isotope": "33S", "quadrupole_coupling_size_MHz": 34.3, "highest_NQR_line_MHz": 18.7}, "Cl": {"Vzz_1e21_V_per_m2": 35.3, "asymmetry": 0.11, "Vzz_axis": "towards a neighbouring C", "isotope": "35Cl", "quadrupole_coupling_size_MHz": 69.7, "highest_NQR_line_MHz": 34.9}}}, "ground_state": {"method": "r²SCAN+rVV10", "program": "dft", "energy_above_hull_meV_per_atom": 205, "magnetic_order": "none"}, "notes_on_the_results": {"notes": ["By Löwdin's projections, Cl's p orbital along the axis of Vzz holds 1.27 electrons, and the two across it 1.94 each on average. These counts move charge from anions to cations, so they compare only between sites with like neighbours, and to about 0.03 electron. In our tests such counts followed large changes of a gradient, but not always those of about 10%.", "Where the asymmetry is near 1, Vzz's sign and axis say little."]}, "run_times": {"this_property": ["r²SCAN+rVV10 single point with electric field gradients (72 atoms, 60 k-points): 38 s on 16 vCPUs (Intel Xeon).", "r²SCAN+rVV10 single point (72 atoms, 60 k-points): 67 s on 16 vCPUs (Intel Xeon).", "Together these used 28 vCPU-minutes."]}}